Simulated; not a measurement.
{"formula": "Rb2CeAcTe4", "space_group": "P2/m", "property": "effective masses", "method": {"name": "r²SCAN+rVV10 without spin–orbit coupling or phonons, as the bare bands' conductivity masses, averaged over each edge's carriers at 300 K", "program": "The DFT code and BoltzTraP2 26.3.1"}, "notes": ["A carrier's mass is the harmonic mean over directions.", "The distance to the next band is the least at one k-point, among the states within 0.1 eV of the edge.", "Spin–orbit coupling on its heavy atoms can change the masses markedly.", "The moments are held in their order, which a real crystal may have lost at 300 K. Another order, even of nearly the same energy, can halve or double a heavy mass.", "Values are capped at 50 mₑ. A heavier mass is only rough, and the interpolation's noise can make it far too light.", "The remaining notes are on the crystal's structure and ground state.", "r²SCAN leaves the 4f electron of trivalent Ce at the Fermi level, which can make an insulator a metal. A partly filled 4f shell has several states in r²SCAN, and a calculation can end in one that is up to 0.1 eV per atom above the lowest.", "r²SCAN+rVV10 can choose the wrong magnetic order, or give one to a crystal that really has none."], "caution": "Some of these results are doubtful; see the notes after them.", "structure": {"cell": {"a": 8.248, "b": 4.762, "c": 8.864, "beta": 108.06}, "sites": [["Rb", "1a", 0, 0, 0], ["Rb", "1e", 0.5, 0.5, 0], ["Ce", "1f", 0, 0.5, 0.5], ["Ac", "1g", 0.5, 0, 0.5], ["Te", "2m", 0.2281, 0, 0.7097], ["Te", "2n", 0.253, 0.5, 0.2852]], "relaxed_in": "r²SCAN+rVV10", "starting_structure": "a calculated one from the Alexandria database"}, "values": {"electron_mass_mₑ": 29, "electron_masses_by_direction_mₑ": {"along b": 12, "along a": "over 50", "normal to the ab plane": "over 50"}, "electron_density_of_states_mass_mₑ": 17, "effective_density_of_conduction_states_at_300_K_per_cm3": 1.8e+21, "distance_to_the_next_conduction_band_of_its_spin_eV": 0.0, "hole_mass_mₑ": "over 50", "hole_masses_by_direction_mₑ": {"along a": "over 50", "along b": "over 50", "normal to the ab plane": "over 50"}, "hole_density_of_states_mass_mₑ": 24, "effective_density_of_valence_states_at_300_K_per_cm3": 2.9e+21, "distance_to_the_next_valence_band_of_its_spin_eV": 0.77}, "ground_state": {"method": "r²SCAN+rVV10", "program": "dft", "energy_above_hull_meV_per_atom": 4, "magnetic_order": "antiferromagnetic"}, "notes_on_the_results": {"notes": ["Electrons: 12.5 mₑ along b, 53 along a and over 260 normal to the ab plane, with a harmonic mean of 29.2. Their density-of-states mass, with all bands and valleys, is 17.2 mₑ. At the edge's own wavevector, the next band of its spin lies 0.04 eV higher. Among the states within 0.1 eV of the edge, that vertical distance falls to zero.", "Holes: 14000 mₑ along a, 21000 along b and over 100000 normal to the ab plane, with a harmonic mean of 23000. Their density-of-states mass, with all bands and valleys, is 23.8 mₑ. At the edge's own wavevector, the next band of its spin lies 0.77 eV lower. Among the states within 0.1 eV of the edge, that vertical distance is no smaller.", "The gap of these bands, 1.08 eV, is well under HSE06's, 2.38, so their edges may be other states than the real ones, or have other shapes.", "The conduction band may be cerium's 4f, which r²SCAN misplaces.", "The magnetic cell is twice as large as the crystal's primitive cell. That folds the bands, so the next band can be the same one, brought from another wavevector.", "The interpolation failed our checks on a uniform k-mesh of 84 points, so these masses are from one of 216, with any finer points near the band edges.", "The remaining notes are on the crystal's structure and ground state.", "Beside the open 4f shell of trivalent Ce, the gap in r²SCAN+rVV10 usually opens at the 4f levels, and one of this size was typically a third of HSE06's in our tests."], "on_the_method": {"known_error": "We have no test on magnets or on bands as narrow as its electrons' and holes', whose masses depend strongly on the functional, and whose real carriers often hop as small polarons."}}, "run_times": {"this_property": ["r²SCAN+rVV10 single point with band energies, 12 runs (16 atoms, 64 k-points, spin-polarised): from 48 s (bands at 1 k-point) to 6.2 min (bands at 320 k-points) on 16 vCPUs, summing to 39 min.", "BoltzTraP2, band interpolation and Boltzmann transport, 2 runs (16 atoms, 12 bands): 4 s (235 irreducible k-points) and 7 s (627 irreducible k-points) on 4 vCPUs (AMD EPYC).", "Together these used 10 vCPU-hours."]}}